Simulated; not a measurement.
{"subject": "Diffusion of one Zn adatom on Al(110)", "series": ["Adatoms on Al(110), in which the adatom changes", "Zn adatoms on metals' fcc (110) faces, in which the substrate's metal changes"], "substrate": "The cell has Al₈₄ and one adatom, in 11.28 × 11.97 Å at 90°, and is 24.0 Å high. It was cut from the fcc crystal (a = 3.990 Å in r²SCAN+rVV10), with close-packed rows along x, and its lowest 36 atoms are held. The clean slab was relaxed in each semilocal method, also from one random shake, which found nothing lower by over 0.02 eV. No other reconstruction was tried, whatever the real face does.", "method": {"r²SCAN+rVV10": "Plane-wave PAW in the DFT code, with a cutoff of 450 eV (the middle of a smooth one), 3 × 3 k-points centred on Γ, Gaussian smearing of 0.15 eV extrapolated to zero, and a dipole correction. Sites and saddles were run without spin, unless a test of each found a lower magnetic state. Each site and saddle is converged to 0.03 eV/Å on DFT's own forces, and each saddle's DFT curvature along its path is negative or nearly zero, unless a doubt says otherwise. Forces had an SCF tolerance of 1e-6 eV an atom, which is looser than the default. Each energy had the default, and the program's search for lower electronic states.", "PBEsol": "Converged in the same way at its own lattice constant (+0.6%), with a cutoff of 420 eV. Its points began at r²SCAN+rVV10's, and it had no search of its own for other sites or paths.", "RPBE": "Converged in the same way at its own lattice constant (+1.9%), with a cutoff of 420 eV. Its points began at r²SCAN+rVV10's, and it had no search of its own for other sites or paths.", "search": "The learned potential PET-MAD-S v1.6.0, corrected to this case's 23 r²SCAN+rVV10 points, proposed the structures. From 7 unlike places it found 1 site and traced 2 paths between sites, and 2 exchanges with one surface atom, of which DFT followed the lowest if it came within about 0.6 eV of the hops. Every energy here is DFT's, but which sites a saddle joins, and the stability of each point in other directions, rest on that corrected potential.", "left_out": "The energies have no zero-point or thermal part, and no spin–orbit coupling. The cell is neutral, and the surface has no defects but those named."}, "known_errors": ["Against 87 measured barriers on flat faces, mostly of metals, r²SCAN+rVV10's median error is 26% (0.08 eV), more often too high than too low, which misses our mark of 20%. Between cases that share an adatom or a substrate and differ by over 0.1 eV, it has the right order in 169 of 186 pairs, with a mean error of 47% of the mean difference. The measurements have errors too, and those of different laboratories sometimes differ severalfold. On the 67 that all three have, the median errors are 25% in r²SCAN+rVV10, 26% in PBEsol and 19% in RPBE.", "Against 26 measured adsorption energies of metal atoms, nearly all on metals, r²SCAN+rVV10's median error is 26% (0.53 eV; always guessing the measured median gives 15%), and it binds too strongly in 21. That misses our mark of 10%.", "A harder search from other starts, begun on another potential, was made for 24 random cases of this sort. It changed none of 31 barriers by over 0.03 eV, and 2 more had a value in only one of the searches. Rearranged structures are only met by chance, and it met one over 0.1 eV below the usual search's lowest in 1 of those cases. In one its lowest site was 1.6 eV (20%) higher.", "In 15 random cases on flat metals, two more layers with a finer k-mesh and more vacuum changed barriers by a mean of 0.01 eV (2% of their mean size) and at most 0.03 eV, and adsorption energies by a mean of 0.04 eV (1% or less of their mean size) and at most 0.14 eV. In 1 case the larger cell gave no barrier. In one more the two cells' lowest sites were unlike structures, 2.8 eV apart.", "In 11 random cases on flat metals, a wider cell changed barriers by a mean of 0.01 eV (3% of their mean size) and at most 0.07 eV, and adsorption energies by a mean of 0.04 eV (1% of their mean size) and at most 0.11 eV. In one more the two cells' lowest sites were unlike structures, 1.1 eV apart."], "meanings": "An adsorption energy is from the clean slab and the free atom, and is negative where the atom binds. A barrier for hopping is the highest saddle on the lowest route that was found from the adatom's lowest site to a copy of it, less that site's energy. A structure counts as rearranged, and not as a site, if an atom of the slab has left its place, or if the adatom lies over 2 Å below where it would touch the slab from above (by covalent radii). In an exchange the adatom takes a surface atom's place, and that atom becomes the adatom. Its barrier also counts from the lowest site.", "energies_eV": {"barrier for hopping, in the easiest direction": {"r²SCAN+rVV10": 0.403, "PBEsol": 0.372, "RPBE": 0.279}, "barrier for hopping, in any other direction": {"r²SCAN+rVV10": 0.759, "PBEsol": 0.733, "RPBE": 0.474}, "barrier for exchange with a surface atom": {"r²SCAN+rVV10": 0.461, "PBEsol": 0.403, "RPBE": 0.373}, "adsorption energy": {"r²SCAN+rVV10": -1.615, "PBEsol": -1.575, "RPBE": -0.878}}, "agreement_between_methods": ["The barrier for hopping spans 0.124 eV among these 3 methods, or 35% of their mean size.", "The adsorption energy spans 0.737 eV among these 3 methods, or 54% of their mean size.", "Of the easiest hop and exchange, the easiest hop is lower in r²SCAN+rVV10, PBEsol and RPBE.", "They agree on the sign of each energy that more than one of them gives."], "rates_per_second": {"about": "At 25, 100, 250 and 400 °C, for crossing one copy of that saddle from the site that its barrier counts from, by transition-state theory with no tunnelling or recrossing. Every method takes r²SCAN+rVV10's prefactors, which treat the adatom alone, on a held slab, as a quantum harmonic oscillator. The prefactors haven't been checked against measurements, and an error of 0.1 eV in a barrier changes a rate 49-fold at 25 °C and 5.6-fold at 400 °C.", "hopping, in the easiest direction": {"prefactor": "3.4e12, 3.4e12, 3.4e12, 3.4e12 (from vibrations of 3.2, 3.5 and 4.1 THz at the site, and 2.9 and 4.7 THz across the saddle)", "r²SCAN+rVV10": "5.3e5, 1.2e7, 4.5e8, 3.3e9", "PBEsol": "1.8e6, 3.2e7, 8.9e8, 5.6e9", "RPBE": "6.6e7, 5.8e8, 7.0e9, 2.8e10", "fastest_over_slowest": "1.2e2, 47, 16, 8.5"}, "hopping, in any other direction": {"prefactor": "3.7e12, 3.6e12, 3.6e12, 3.6e12 (from vibrations of 3.2, 3.5 and 4.1 THz at the site, and 3.5 and 3.6 THz across the saddle)", "r²SCAN+rVV10": "5.4e-1, 2.0e2, 1.8e5, 7.5e6", "PBEsol": "1.5e0, 4.6e2, 3.1e5, 1.2e7", "RPBE": "3.6e4, 1.4e6, 9.8e7, 1.0e9", "fastest_over_slowest": "6.6e4, 7.1e3, 5.6e2, 1.4e2"}, "exchange with a surface atom": {"prefactor": "3.4e12, 3.4e12, 3.4e12, 3.4e12 (assumed to be that for hopping in the easiest direction, so these rates may be tenfold off or more)", "r²SCAN+rVV10": "5.5e4, 2.0e6, 1.2e8, 1.2e9", "PBEsol": "5.3e5, 1.2e7, 4.5e8, 3.3e9", "RPBE": "1.7e6, 3.1e7, 8.7e8, 5.5e9", "fastest_over_slowest": "31, 15, 7, 4.6"}}, "routes_in_r²SCAN+rVV10": {"barrier for hopping, in the easiest direction": "The route runs along the close-packed rows. On the corrected potential the route has 1 move, of 2.8 Å, and advances by (-2.8, 0.0) Å.", "barrier for hopping, in any other direction": "The route runs across the close-packed rows. On the corrected potential the route has 1 move, of 4.0 Å, and advances by (0.0, -4.0) Å.", "barrier for exchange with a surface atom": "On the corrected potential the Al atom that is pushed out ends 4.8 Å from where the adatom was, across the close-packed rows."}, "sites_and_saddles_in_r²SCAN+rVV10": {"lowest site": {"place": "a hollow of the trough", "nearest_neighbours_A": "4 Al at 2.61, 1 Al at 2.68", "height_over_the_clean_slab's_outermost_atom_A": 1.24, "most_displaced_atom_of_the_slab": "Al, by 0.18 Å", "adatom's_Bader_charge_e": -0.81, "adatom's_Hirshfeld_moment_muB": 0.0, "change_in_the_work_function_eV": 0.15, "atoms_around_the_adatom_A": "Zn 0.00 0.00 0.00; Al 1.45 1.87 -1.11; Al 1.45 -1.87 -1.11; Al -1.45 1.86 -1.11; Al -1.45 -1.86 -1.11; Al 0.00 0.00 -2.68; Al 2.85 0.00 -2.61; Al -2.86 0.00 -2.61"}, "saddle of the hop in the easiest direction": {"energy_over_the_lowest_site_eV": 0.403, "place": "a long bridge, in the trough", "nearest_neighbours_A": "1 Al at 2.48, 1 Al at 2.49", "height_over_the_clean_slab's_outermost_atom_A": 1.41, "most_displaced_atom_of_the_slab": "Al, by 0.17 Å", "adatom's_Bader_charge_e": -0.51, "adatom's_Hirshfeld_moment_muB": 0.0, "change_in_the_work_function_eV": 0.08, "adatom's_rough_share_of_the_motion_along_the_path": 0.93, "atoms_around_the_adatom_A": "Zn 0.00 0.00 0.00; Al 0.00 -2.12 -1.29; Al 0.00 2.12 -1.30; Al 1.41 0.00 -2.66; Al -1.41 0.00 -2.66; Al 2.84 1.99 -1.40; Al 2.84 -1.99 -1.40; Al -2.84 1.99 -1.40; Al -2.85 -1.99 -1.40"}, "saddle of the hop in another direction": {"energy_over_the_lowest_site_eV": 0.759, "place": "a short bridge, on a row", "nearest_neighbours_A": "2 Al at 2.50", "height_over_the_clean_slab's_outermost_atom_A": 2.05, "most_displaced_atom_of_the_slab": "Al, by 0.28 Å", "adatom's_Bader_charge_e": -0.41, "adatom's_Hirshfeld_moment_muB": 0.0, "change_in_the_work_function_eV": 0.07, "adatom's_rough_share_of_the_motion_along_the_path": 0.99, "atoms_around_the_adatom_A": "Zn 0.00 0.00 0.00; Al -1.64 0.00 -1.89; Al 1.64 0.00 -1.89; Al 0.00 -1.86 -3.20; Al 0.00 1.87 -3.20; Al 1.41 -3.94 -2.04; Al -1.41 -3.94 -2.04; Al -1.41 3.95 -2.04; Al 1.41 3.95 -2.04"}, "saddle of the exchange": {"energy_over_the_lowest_site_eV": 0.461, "nearest_neighbours_A": "1 Al at 2.54, 1 Al at 2.58, 1 Al at 2.75, 2 Al at 2.76", "height_over_the_clean_slab's_outermost_atom_A": 0.72, "most_displaced_atom_of_the_slab": "Al, by 1.60 Å, with its neighbours 1 Zn at 2.54, 1 Al at 2.68, 1 Al at 2.73, 1 Al at 2.78, 1 Al at 2.90 Å", "adatom's_Bader_charge_e": -0.58, "adatom's_Hirshfeld_moment_muB": 0.0, "change_in_the_work_function_eV": 0.11, "adatom's_rough_share_of_the_motion_along_the_path": 0.39, "atoms_around_the_adatom_A": "Zn 0.00 0.00 0.00; Al -0.78 -2.41 0.18; Al 1.13 0.85 -2.16; Al -1.76 0.75 -1.97; Al 2.44 -1.09 -0.69; Al -0.32 2.67 -0.61; Al -3.18 -1.29 -0.67; Al -0.35 -1.15 -3.49; Al 1.02 -3.08 -1.99; Al 2.52 2.80 -0.73"}, "end of the exchange": {"nearest_neighbours_A": "1 Al at 2.70, 1 Al at 2.71, 1 Al at 2.75, 2 Al at 2.76, 1 Al at 2.78, 1 Al at 2.79, 1 Al at 2.89", "height_over_the_clean_slab's_outermost_atom_A": 0.01, "most_displaced_atom_of_the_slab": "Al, by 2.75 Å, with its neighbours 1 Al at 2.69, 1 Al at 2.70, 1 Zn at 2.70, 1 Al at 2.72, 1 Al at 2.75 Å", "place": "in the place of the atom that it pushed out", "adatom's_Bader_charge_e": -0.52, "adatom's_Hirshfeld_moment_muB": 0.0, "change_in_the_work_function_eV": 0.16, "atoms_around_the_adatom_A": "Zn 0.00 0.00 0.00; Al -1.39 -1.87 1.36; Al 1.39 -1.89 -1.36; Al -1.46 2.01 -1.18; Al 1.34 2.06 -1.25; Al -1.45 -1.90 -1.39; Al 2.78 0.07 -0.02; Al -0.05 0.09 -2.79; Al -2.89 -0.01 0.10; Al 0.00 -3.80 0.11; Al 2.78 0.11 -2.80; Al -2.87 0.10 -2.76; Al -0.05 4.10 -0.01"}}, "clean_surface": {"work_function_eV": {"r²SCAN+rVV10": 4.03, "PBEsol": 4.01, "RPBE": 3.91}}, "free_atom": {"moment_muB": {"r²SCAN+rVV10": 0.0, "PBEsol": 0.0, "RPBE": 0.0}}, "run_times": ["r²SCAN+rVV10 relaxation of a bulk metal in the DFT code (1 atoms): 7 s on 8 vCPUs (AMD EPYC).", "r²SCAN+rVV10 relaxation of a clean slab (84 atoms): 137 s on 16 vCPUs (AMD EPYC).", "search for sites and paths on the learned potential PET-MAD-S v1.6.0 (85 atoms): 233 s on 8 vCPUs (AMD EPYC).", "r²SCAN+rVV10 single points that steer the search in the DFT code, 3 runs (85 atoms): 11 to 25 s each on one H100.", "search for sites and paths on the learned potential PET-MAD-S v1.6.0, corrected to the DFT points so far, 3 runs (85 atoms): 223 to 337 s each on 8 vCPUs (AMD EPYC, Intel Xeon).", "r²SCAN+rVV10 points that settle a minimum, and its search for lower states, in the DFT code, 2 runs (85 atoms): 28 to 33 s each on one H100.", "r²SCAN+rVV10 points that settle a saddle, and its search for lower states, in the DFT code, 4 runs (85 atoms): 30 to 38 s each on one H100.", "r²SCAN+rVV10 single point of a clean slab, with the search for lower states, in the DFT code (84 atoms): 140 s on 16 vCPUs (AMD EPYC).", "r²SCAN+rVV10 states of a free atom in the DFT code (1 atoms): 23 s on 8 vCPUs (AMD EPYC).", "r²SCAN+rVV10 single points for the adatom's vibrations in the DFT code, 3 runs (85 atoms): 16 to 30 s each on one H100.", "PBEsol relaxation of a bulk metal in the DFT code (1 atoms): 5 s on 8 vCPUs (AMD EPYC).", "PBEsol relaxation of a clean slab, 2 runs (84 atoms): 12 to 55 s each on 16 vCPUs (AMD EPYC).", "PBEsol single point of a clean slab, with the search for lower states, in the DFT code (84 atoms): 99 s on 16 vCPUs (AMD EPYC).", "PBEsol states of a free atom in the DFT code (1 atoms): 11 s on 8 vCPUs (AMD EPYC).", "PBEsol points that settle a minimum, and its search for lower states, in the DFT code (85 atoms): 22 s on one H100.", "PBEsol points that settle a saddle, and its search for lower states, in the DFT code, 3 runs (85 atoms): 24 to 31 s each on one H100.", "RPBE relaxation of a bulk metal in the DFT code (1 atoms): 6 s on 8 vCPUs (AMD EPYC).", "RPBE relaxation of a clean slab, 2 runs (84 atoms): 13 to 66 s each on 16 vCPUs (AMD EPYC).", "RPBE single point of a clean slab, with the search for lower states, in the DFT code (84 atoms): 122 s on 16 vCPUs (AMD EPYC).", "RPBE states of a free atom in the DFT code (1 atoms): 7 s on 8 vCPUs (AMD EPYC).", "RPBE points that settle a minimum, and its search for lower states, in the DFT code (85 atoms): 24 s on one H100.", "RPBE points that settle a saddle, and its search for lower states, in the DFT code, 3 runs (85 atoms): 26 to 43 s each on one H100."]}